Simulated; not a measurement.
{"formula": "NaTm(SO4)2", "space_group": "P2_1/m", "property": "shifts of the vibrations at Γ with pressure", "method": {"name": "harmonic modes at Γ, from force constants by perturbation theory in r²SCAN, in cells with 2% less and more volume, with the shape and atoms relaxed", "program": "Our DFT code, with our own scripts for the modes and their slopes", "known_error": "In our tests on 14 insulators without moments, half of 62 measured slopes, all under 10 cm⁻¹ per GPa, were met within 0.4, and nine in ten within 1.1."}, "notes": ["A Grüneisen parameter is −d ln ν/d ln V, and a slope is that times the frequency over the bulk modulus, both at zero pressure and 0 K.", "In our tests, two codes' Grüneisen parameters differed by up to 0.15 for lines above 170 cm⁻¹, and mostly by up to 0.4 for those from 90 to 150, and none under 90 was compared. For a line near 90 cm⁻¹ that pressure softens fast, they were −5.9 and −4.4.", "Polar modes are taken at their transverse frequencies.", "The cell's angles change too, so the axes' changes needn't add up to the volume's.", "Our tests of these vibrations against measurement had no crystal with a partly filled 4f shell in the core.", "The remaining notes are on the crystal's structure and ground state.", "Tm is calculated as trivalent, with its 4f electrons held in the core, so their moment and levels are left out. Its PAW file is pslibrary's, regenerated with an added f projector that was set by agreement with VASP.", "Tm's empty 4f level may really lie below the conduction band, and narrow the gap.", "The gap in r²SCAN is usually too narrow, unless a real 4f level lies inside it."], "values": {"highest_mode_slope_cm-1_per_GPa": 7.8, "highest_mode_gruneisen_parameter": 0.22, "least_gruneisen_parameter_of_modes_from_50_cm-1": -2.1, "modes": [{"frequency_cm-1": 55, "symmetry": "Ag", "allowed_in": "Raman", "gruneisen_parameter": -2.1, "slope_cm-1_per_GPa": -3.2, "kinetic_energy_and_motion": "Tm 48%, O 29%"}, {"frequency_cm-1": 71, "symmetry": "Bg", "allowed_in": "Raman", "gruneisen_parameter": 1.6, "slope_cm-1_per_GPa": 3.2, "kinetic_energy_and_motion": "O 56%, Tm 42%"}, {"frequency_cm-1": 85, "symmetry": "Bg", "allowed_in": "Raman", "gruneisen_parameter": 1.2, "slope_cm-1_per_GPa": 2.7, "kinetic_energy_and_motion": "O 45%, Tm 28%, S 20%"}, {"frequency_cm-1": 85, "symmetry": "Au", "allowed_in": "infrared", "gruneisen_parameter": 0.2, "slope_cm-1_per_GPa": 0.4, "kinetic_energy_and_motion": "O 59%, S 22%; shifts SO₄ groups"}, {"frequency_cm-1": 93, "symmetry": "Ag", "allowed_in": "Raman", "gruneisen_parameter": 1.5, "slope_cm-1_per_GPa": 3.8, "kinetic_energy_and_motion": "Tm 59%, O 19%"}, {"frequency_cm-1": 107, "symmetry": "Bu", "allowed_in": "infrared", "gruneisen_parameter": 2.1, "slope_cm-1_per_GPa": 6.2, "kinetic_energy_and_motion": "Na 76%, O 17%"}, {"frequency_cm-1": 114, "symmetry": "Ag", "allowed_in": "Raman", "gruneisen_parameter": 2.0, "slope_cm-1_per_GPa": 6.4, "kinetic_energy_and_motion": "Na 63%, O 26%"}, {"frequency_cm-1": 127, "symmetry": "Bu", "allowed_in": "infrared", "gruneisen_parameter": 3.9, "slope_cm-1_per_GPa": 13.6, "kinetic_energy_and_motion": "Na 53%, O 32%"}, {"frequency_cm-1": 128, "symmetry": "Ag", "allowed_in": "Raman", "gruneisen_parameter": 0.9, "slope_cm-1_per_GPa": 3.1, "kinetic_energy_and_motion": "O 36%, Na 34%, Tm 23%"}, {"frequency_cm-1": 130, "symmetry": "Ag", "allowed_in": "Raman", "gruneisen_parameter": 3.2, "slope_cm-1_per_GPa": 11.3, "kinetic_energy_and_motion": "Na 52%, O 39%"}, {"frequency_cm-1": 131, "symmetry": "Au", "allowed_in": "infrared", "gruneisen_parameter": 0.9, "slope_cm-1_per_GPa": 3.1, "kinetic_energy_and_motion": "O 92%; turns SO₄ groups"}, {"frequency_cm-1": 131, "symmetry": "Bu", "allowed_in": "infrared", "gruneisen_parameter": 1.8, "slope_cm-1_per_GPa": 6.6, "kinetic_energy_and_motion": "Na 39%, Tm 33%, O 20%"}, {"frequency_cm-1": 148, "symmetry": "Bg", "allowed_in": "Raman", "gruneisen_parameter": 1.6, "slope_cm-1_per_GPa": 6.4, "kinetic_energy_and_motion": "O 89%; turns SO₄ groups"}, {"frequency_cm-1": 150, "symmetry": "Ag", "allowed_in": "Raman", "gruneisen_parameter": 1.3, "slope_cm-1_per_GPa": 5.5, "kinetic_energy_and_motion": "O 56%, S 19%; shifts SO₄ groups"}, {"frequency_cm-1": 156, "symmetry": "Bg", "allowed_in": "Raman", "gruneisen_parameter": 0.7, "slope_cm-1_per_GPa": 2.9, "kinetic_energy_and_motion": "O 63%, S 21%"}, {"frequency_cm-1": 158, "symmetry": "Bu", "allowed_in": "infrared", "gruneisen_parameter": 0.4, "slope_cm-1_per_GPa": 1.9, "kinetic_energy_and_motion": "O 67%, Tm 18%"}, {"frequency_cm-1": 169, "symmetry": "Ag", "allowed_in": "Raman", "gruneisen_parameter": 2.1, "slope_cm-1_per_GPa": 9.8, "kinetic_energy_and_motion": "O 74%, S 17%"}, {"frequency_cm-1": 171, "symmetry": "Au", "allowed_in": "infrared", "gruneisen_parameter": 0.69, "slope_cm-1_per_GPa": 3.3, "kinetic_energy_and_motion": "O 90%; turns SO₄ groups"}, {"frequency_cm-1": 173, "symmetry": "Bg", "allowed_in": "Raman", "gruneisen_parameter": 1.81, "slope_cm-1_per_GPa": 8.6, "kinetic_energy_and_motion": "O 98%; turns SO₄ groups"}, {"frequency_cm-1": 184, "symmetry": "Bu", "allowed_in": "infrared", "gruneisen_parameter": 1.52, "slope_cm-1_per_GPa": 7.7, "kinetic_energy_and_motion": "O 68%, Tm 18%"}, {"frequency_cm-1": 186, "symmetry": "Au", "allowed_in": "infrared", "gruneisen_parameter": 0.78, "slope_cm-1_per_GPa": 4.0, "kinetic_energy_and_motion": "O 59%, Tm 20%"}, {"frequency_cm-1": 209, "symmetry": "Bg", "allowed_in": "Raman", "gruneisen_parameter": 0.92, "slope_cm-1_per_GPa": 5.3, "kinetic_energy_and_motion": "O 65%, Na 33%; turns SO₄ groups"}, {"frequency_cm-1": 209, "symmetry": "Bu", "allowed_in": "infrared", "gruneisen_parameter": 1.85, "slope_cm-1_per_GPa": 10.6, "kinetic_energy_and_motion": "O 62%"}, {"frequency_cm-1": 214, "symmetry": "Ag", "allowed_in": "Raman", "gruneisen_parameter": 1.66, "slope_cm-1_per_GPa": 9.8, "kinetic_energy_and_motion": "O 67%, S 15%"}, {"frequency_cm-1": 224, "symmetry": "Au", "allowed_in": "infrared", "gruneisen_parameter": 1.17, "slope_cm-1_per_GPa": 7.2, "kinetic_energy_and_motion": "O 84%, Na 16%; turns SO₄ groups"}, {"frequency_cm-1": 228, "symmetry": "Au", "allowed_in": "infrared", "gruneisen_parameter": 1.18, "slope_cm-1_per_GPa": 7.4, "kinetic_energy_and_motion": "O 65%, Na 23%; turns SO₄ groups"}, {"frequency_cm-1": 237, "symmetry": "Bg", "allowed_in": "Raman", "gruneisen_parameter": 0.94, "slope_cm-1_per_GPa": 6.1, "kinetic_energy_and_motion": "O 65%, S 18%; shifts SO₄ groups"}, {"frequency_cm-1": 239, "symmetry": "Ag", "allowed_in": "Raman", "gruneisen_parameter": 0.44, "slope_cm-1_per_GPa": 2.9, "kinetic_energy_and_motion": "O 79%, S 18%; stretches Tm–O"}, {"frequency_cm-1": 246, "symmetry": "Bu", "allowed_in": "infrared", "gruneisen_parameter": 1.45, "slope_cm-1_per_GPa": 9.8, "kinetic_energy_and_motion": "O 64%, Tm 18%, S 16%"}, {"frequency_cm-1": 262, "symmetry": "Bu", "allowed_in": "infrared", "gruneisen_parameter": -0.09, "slope_cm-1_per_GPa": -0.7, "kinetic_energy_and_motion": "O 76%; turns SO₄ groups"}, {"frequency_cm-1": 271, "symmetry": "Ag", "allowed_in": "Raman", "gruneisen_parameter": 0.61, "slope_cm-1_per_GPa": 4.5, "kinetic_energy_and_motion": "O 46%, Tm 35%, S 17%"}, {"frequency_cm-1": 308, "symmetry": "Au", "allowed_in": "infrared", "gruneisen_parameter": 1.55, "slope_cm-1_per_GPa": 13.1, "kinetic_energy_and_motion": "O 53%, Na 38%"}, {"frequency_cm-1": 311, "symmetry": "Bg", "allowed_in": "Raman", "gruneisen_parameter": 1.51, "slope_cm-1_per_GPa": 12.9, "kinetic_energy_and_motion": "O 49%, Na 43%"}, {"frequency_cm-1": 405, "symmetry": "Bg", "allowed_in": "Raman", "gruneisen_parameter": 0.04, "slope_cm-1_per_GPa": 0.5, "kinetic_energy_and_motion": "O 100%; bends SO₄ groups"}, {"frequency_cm-1": 407, "symmetry": "Bg", "allowed_in": "Raman", "gruneisen_parameter": -0.01, "slope_cm-1_per_GPa": -0.1, "kinetic_energy_and_motion": "O 100%; bends SO₄ groups"}, {"frequency_cm-1": 409, "symmetry": "Au", "allowed_in": "infrared", "gruneisen_parameter": 0.03, "slope_cm-1_per_GPa": 0.4, "kinetic_energy_and_motion": "O 100%; bends SO₄ groups"}, {"frequency_cm-1": 425, "symmetry": "Au", "allowed_in": "infrared", "gruneisen_parameter": 0.23, "slope_cm-1_per_GPa": 2.6, "kinetic_energy_and_motion": "O 100%; bends SO₄ groups"}, {"frequency_cm-1": 470, "symmetry": "Ag", "allowed_in": "Raman", "gruneisen_parameter": 0.11, "slope_cm-1_per_GPa": 1.5, "kinetic_energy_and_motion": "O 99%; bends SO₄ groups"}, {"frequency_cm-1": 490, "symmetry": "Bu", "allowed_in": "infrared", "gruneisen_parameter": 0.19, "slope_cm-1_per_GPa": 2.5, "kinetic_energy_and_motion": "O 98%; bends SO₄ groups"}, {"frequency_cm-1": 511, "symmetry": "Ag", "allowed_in": "Raman", "gruneisen_parameter": 0.3, "slope_cm-1_per_GPa": 4.2, "kinetic_energy_and_motion": "O 99%; bends SO₄ groups"}, {"frequency_cm-1": 520, "symmetry": "Bu", "allowed_in": "infrared", "gruneisen_parameter": 0.37, "slope_cm-1_per_GPa": 5.2, "kinetic_energy_and_motion": "O 99%; bends SO₄ groups"}, {"frequency_cm-1": 578, "symmetry": "Au", "allowed_in": "infrared", "gruneisen_parameter": 0.04, "slope_cm-1_per_GPa": 0.7, "kinetic_energy_and_motion": "O 71%, S 29%; bends SO₄ groups"}, {"frequency_cm-1": 596, "symmetry": "Bu", "allowed_in": "infrared", "gruneisen_parameter": 0.05, "slope_cm-1_per_GPa": 0.9, "kinetic_energy_and_motion": "O 75%, S 25%; bends SO₄ groups"}, {"frequency_cm-1": 596, "symmetry": "Au", "allowed_in": "infrared", "gruneisen_parameter": 0.02, "slope_cm-1_per_GPa": 0.3, "kinetic_energy_and_motion": "O 78%, S 22%; bends SO₄ groups"}, {"frequency_cm-1": 596, "symmetry": "Ag", "allowed_in": "Raman", "gruneisen_parameter": 0.07, "slope_cm-1_per_GPa": 1.1, "kinetic_energy_and_motion": "O 77%, S 23%; bends SO₄ groups"}, {"frequency_cm-1": 597, "symmetry": "Bu", "allowed_in": "infrared", "gruneisen_parameter": 0.08, "slope_cm-1_per_GPa": 1.4, "kinetic_energy_and_motion": "O 76%, S 23%; bends SO₄ groups"}, {"frequency_cm-1": 599, "symmetry": "Ag", "allowed_in": "Raman", "gruneisen_parameter": 0.04, "slope_cm-1_per_GPa": 0.6, "kinetic_energy_and_motion": "O 75%, S 25%; bends SO₄ groups"}, {"frequency_cm-1": 606, "symmetry": "Bg", "allowed_in": "Raman", "gruneisen_parameter": 0.11, "slope_cm-1_per_GPa": 1.8, "kinetic_energy_and_motion": "O 78%, S 21%; bends SO₄ groups"}, {"frequency_cm-1": 617, "symmetry": "Bg", "allowed_in": "Raman", "gruneisen_parameter": 0.12, "slope_cm-1_per_GPa": 2.1, "kinetic_energy_and_motion": "O 79%, S 20%; bends SO₄ groups"}, {"frequency_cm-1": 660, "symmetry": "Bu", "allowed_in": "infrared", "gruneisen_parameter": 0.05, "slope_cm-1_per_GPa": 1.0, "kinetic_energy_and_motion": "O 75%, S 24%; bends SO₄ groups"}, {"frequency_cm-1": 662, "symmetry": "Ag", "allowed_in": "Raman", "gruneisen_parameter": 0.09, "slope_cm-1_per_GPa": 1.6, "kinetic_energy_and_motion": "O 74%, S 26%; bends SO₄ groups"}, {"frequency_cm-1": 681, "symmetry": "Bu", "allowed_in": "infrared", "gruneisen_parameter": 0.19, "slope_cm-1_per_GPa": 3.6, "kinetic_energy_and_motion": "O 76%, S 24%; bends SO₄ groups"}, {"frequency_cm-1": 693, "symmetry": "Ag", "allowed_in": "Raman", "gruneisen_parameter": 0.18, "slope_cm-1_per_GPa": 3.5, "kinetic_energy_and_motion": "O 77%, S 22%; bends SO₄ groups"}, {"frequency_cm-1": 1007, "symmetry": "Ag", "allowed_in": "Raman", "gruneisen_parameter": 0.14, "slope_cm-1_per_GPa": 3.8, "kinetic_energy_and_motion": "O 97%; stretches S–O symmetrically"}, {"frequency_cm-1": 1007, "symmetry": "Bu", "allowed_in": "infrared", "gruneisen_parameter": 0.19, "slope_cm-1_per_GPa": 5.3, "kinetic_energy_and_motion": "O 98%; stretches S–O symmetrically"}, {"frequency_cm-1": 1014, "symmetry": "Ag", "allowed_in": "Raman", "gruneisen_parameter": 0.09, "slope_cm-1_per_GPa": 2.4, "kinetic_energy_and_motion": "O 92%; stretches S–O"}, {"frequency_cm-1": 1014, "symmetry": "Bu", "allowed_in": "infrared", "gruneisen_parameter": 0.06, "slope_cm-1_per_GPa": 1.6, "kinetic_energy_and_motion": "O 96%; stretches S–O symmetrically"}, {"frequency_cm-1": 1068, "symmetry": "Ag", "allowed_in": "Raman", "gruneisen_parameter": 0.11, "slope_cm-1_per_GPa": 3.2, "kinetic_energy_and_motion": "O 65%, S 35%; stretches S–O antisymmetrically"}, {"frequency_cm-1": 1069, "symmetry": "Au", "allowed_in": "infrared", "gruneisen_parameter": 0.17, "slope_cm-1_per_GPa": 4.9, "kinetic_energy_and_motion": "O 59%, S 41%; stretches S–O antisymmetrically"}, {"frequency_cm-1": 1082, "symmetry": "Bg", "allowed_in": "Raman", "gruneisen_parameter": 0.22, "slope_cm-1_per_GPa": 6.6, "kinetic_energy_and_motion": "O 57%, S 43%; stretches S–O antisymmetrically"}, {"frequency_cm-1": 1085, "symmetry": "Ag", "allowed_in": "Raman", "gruneisen_parameter": 0.13, "slope_cm-1_per_GPa": 3.9, "kinetic_energy_and_motion": "O 59%, S 41%; stretches S–O antisymmetrically"}, {"frequency_cm-1": 1088, "symmetry": "Bu", "allowed_in": "infrared", "gruneisen_parameter": 0.11, "slope_cm-1_per_GPa": 3.2, "kinetic_energy_and_motion": "O 59%, S 41%; stretches S–O antisymmetrically"}, {"frequency_cm-1": 1091, "symmetry": "Bu", "allowed_in": "infrared", "gruneisen_parameter": 0.16, "slope_cm-1_per_GPa": 4.7, "kinetic_energy_and_motion": "O 59%, S 41%; stretches S–O antisymmetrically"}, {"frequency_cm-1": 1136, "symmetry": "Ag", "allowed_in": "Raman", "gruneisen_parameter": 0.19, "slope_cm-1_per_GPa": 5.9, "kinetic_energy_and_motion": "O 60%, S 40%; stretches S–O antisymmetrically"}, {"frequency_cm-1": 1146, "symmetry": "Au", "allowed_in": "infrared", "gruneisen_parameter": 0.24, "slope_cm-1_per_GPa": 7.6, "kinetic_energy_and_motion": "O 58%, S 42%; stretches S–O antisymmetrically"}, {"frequency_cm-1": 1166, "symmetry": "Bg", "allowed_in": "Raman", "gruneisen_parameter": 0.27, "slope_cm-1_per_GPa": 8.7, "kinetic_energy_and_motion": "O 56%, S 44%; stretches S–O antisymmetrically"}, {"frequency_cm-1": 1183, "symmetry": "Bu", "allowed_in": "infrared", "gruneisen_parameter": 0.15, "slope_cm-1_per_GPa": 5.0, "kinetic_energy_and_motion": "O 59%, S 41%; stretches S–O antisymmetrically"}, {"frequency_cm-1": 1238, "symmetry": "Ag", "allowed_in": "Raman", "gruneisen_parameter": 0.18, "slope_cm-1_per_GPa": 6.0, "kinetic_energy_and_motion": "O 56%, S 44%; stretches S–O antisymmetrically"}, {"frequency_cm-1": 1291, "symmetry": "Bu", "allowed_in": "infrared", "gruneisen_parameter": 0.22, "slope_cm-1_per_GPa": 7.8, "kinetic_energy_and_motion": "O 55%, S 45%; stretches S–O antisymmetrically"}], "bulk_modulus_GPa": 36, "percent_change_of_axes_for_1_percent_of_volume": {"a": 0.27, "b": 0.07, "c": 0.68}}, "structure": {"cell": {"a": 4.629, "b": 6.806, "c": 9.547, "beta": 97.4}, "sites": [["Na", "2e", 0.1234, 0.25, 0.3499], ["Tm", "2e", 0.1455, 0.25, 0.8215], ["S", "2e", 0.6367, 0.25, 0.0719], ["S", "2e", 0.6604, 0.25, 0.5938], ["O", "2e", 0.3153, 0.25, 0.0606], ["O", "2e", 0.3544, 0.25, 0.625], ["O", "2e", 0.6632, 0.25, 0.4423], ["O", "2e", 0.7056, 0.25, 0.9228], ["O", "4f", 0.1823, 0.5787, 0.3349], ["O", "4f", 0.24, 0.5749, 0.8527]], "relaxed_in": "r²SCAN", "starting_structure": "a calculated one from the Materials Project"}, "ground_state": {"method": "r²SCAN", "program": "our DFT code", "energy_above_hull_meV_per_atom": 0, "magnetic_order_without_4f_moments": "none"}, "notes_on_the_results": {"notes": ["A separate calculation of its harmonic spectrum, by frozen waves, found no imaginary mode at its own wavevectors.", "The remaining notes are on the crystal's structure and ground state.", "An estimate puts this formula's other structure higher. It rests on a stored DFT result in VASP's r²SCAN, shifted by a fit to the scale of our DFT code's r²SCAN. Only the shift depends on a structure that a learned potential relaxed."]}, "run_times": {"this_property": ["Our DFT code, r²SCAN relaxation in a fixed cell, 9 runs (24 atoms, 126 k-points): from 18 s (4 steps) to 46 s (7 steps) on 16 vCPUs (AMD EPYC), summing to 4.5 min.", "Our DFT code, r²SCAN DFPT Γ-point phonons with their ground state, 3 runs (24 atoms, 30 k-points): 8.6 to 11 min each on 16 vCPUs (Intel Xeon), summing to 29 min.", "Together these used 8.9 vCPU-hours."]}}